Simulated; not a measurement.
{"step": "Si–H → H in one of that atom's back bonds, in a cell of charge +1", "site": "a dangling bond on Si, backed by two Si and one O", "place": "0.7 Å into the Si₀.₇₅Ge₀.₂₅ from interface 2, strained Si₀.₇₅Ge₀.₂₅(001) under SiO₂", "stack": "SiO₂ on strained Si₀.₇₅Ge₀.₂₅(001)", "series": ["H that leaves one passivated site, to end in a back bond (at H111, a dangling bond on Si, backed by two Si and one O) in a stack of SiO₂ on strained Si₀.₇₅Ge₀.₂₅(001), by the charge", "the step X–H → H in one of that atom's back bonds, in a cell of charge +1 (X is the site's own atom), at the dangling bonds in a stack of SiO₂ on strained Si₀.₇₅Ge₀.₂₅(001)"], "model": "The clean cell has 208 atoms and is 10.9 × 10.9 Å in the plane. It repeats 18 Å of Si₀.₇₅Ge₀.₂₅ and 12 Å of amorphous SiO₂, with no vacuum. In the plane the Si₀.₇₅Ge₀.₂₅ has r²SCAN's lattice constant of Si (a = 5.444 Å). The alloy is ordered, but its atoms that bond to the film's anions are all Si, and so are those that bear H. Its band edges are those of a 16-atom cell of another order, which in r²SCAN lay within 0.06 eV (about 10% of the gap) of the mean of six random 64-atom ones. The film is one small, fully bonded network of about 2.2 g/cm³, which stands in for the glass. The channel's atoms with one, two and three bonds to O number 2, 5 and 2 at interface 1, and 2, 5 and 0 at interface 2. The cell has the bonds of a model of SiO₂ on Si(001). That is one of 48 networks that were annealed by switching bonds under a model of springs, with six H atoms on chosen sorts of site. The learned potential PET-MAD relaxed the lowest, and r²SCAN chose among eight for a low energy, a clean gap, a small field in the channel and a usual density. The cell was aged until 47 anneals and pushes with PET-MAD proposed nothing that r²SCAN put 0.01 eV lower. r²SCAN then relaxed its atoms and its period. A real interface has many local structures, and this is only one. The disorder of so small a cell leaves a built-in field of about 0.5 V/nm in the film, in HSE06, which shifts its levels with depth. The alloy's order has two planes of pure Si and two of half Ge in turn, which a trend with depth will follow. The three planes beside interface 2 have no Ge.", "method": "Plane-wave PAW DFT in our DFT code, with waves that fade out about a cutoff of 510 eV and end at 561, the one k-point (¼, ¼, ¼) and 0.01 eV of Gaussian smearing. A model of springs sketched routes for this step, with its possible partners and the sides from which they meet. A learned potential followed those, and proposed 2 routes. The meta-GGA r²SCAN took a single point at each one's top, and relaxed the ends of each, with all atoms free in a fixed lattice. It ran a climbing-image nudged elastic band of five inner images on 2 of them, and the one with about the lowest top is given, with a preference for the named bonds and for low ends. The screened hybrid HSE06 then relaxed that route's ends and band again. The values in the double range-separated hybrid HISS are single points on HSE06's structures. A charge's periodic images are removed by this study's own solution of Komsa and Pasquarello's model for layered dielectrics. A band edge is the bulk's in the same functional, lined up by the potential in its layer. Every functional's start, top and end were solved with a search for lower electronic states. This is one step at one site of one model, and another mechanism can be lower. The energies have no vibrations, tunnelling or temperature.", "known_errors": "Against 10 measured activation energies of H₂'s reaction with dangling bonds and of the H's loss, with zero-point terms, HSE06 was 0.35 eV off on average (16% of their size). That missed our marks, but beat predicting no change between like cases. The others' mean misses were: HISS 0.36 eV (17%), r²SCAN 0.39 eV (18%). At the Si and Ge of a channel, its barriers counted from H₂ in the gas were on average 0.33 eV too low (21%), and its energies to free an H atom 0.48 eV too high (18%). Some of the measured barriers count from H₂ dissolved in the oxide, which could move that first error by 0.1 eV (6%) either way. Those are all in Si, SiGe, SiC or SiO₂, and no other material's, passivant's or step's energy was checked. In 162 cases drawn at random, a wider search from another seed found a top over 0.1 eV lower in r²SCAN for 11, by up to 1.05 eV (65% of its barrier). In 124 cases, VASP's r²SCAN barrier on the same structures differed by 0.01 eV on average (0.9%).", "notes": ["In HSE06 and r²SCAN the end lies under 0.03 eV below the top, and so is hardly a minimum.", "In HSE06, HISS and r²SCAN the start has a hole in the stack's own bands, or on atoms further from the site. Its energy then may depend on this thin cell, so no barrier or reaction energy uses it."], "conventions": "The reaction energy is the end's less the start's. Each is this route's own local minimum, with the reactants or the products side by side, and their lowest form can lie well under it. Atoms keep their numbers in the clean stack, but for added ones and the site's own H, which follow those, and z runs across the layers. Each near atom is given in one periodic image, so a bond may cross the cell's edge. An IAO charge is an atom's charge in our DFT code's intrinsic atomic orbitals. This thin cell's gap is wider than the bulk's, so it can hold a carrier on atoms that it would leave in a thick layer.", "bonds_in_HSE06": {"broken": ["Si1–Si9"], "formed": ["Si9–H209"]}, "reverse_barrier_eV": {"HSE06": 0.01, "HISS": 0.03, "r²SCAN": 0.0}, "eV over the neutral passivated site alone and a hole at the valence edge of Si₀.₇₅Ge₀.₂₅": {"top": {"HSE06": 1.96, "HISS": 1.94, "r²SCAN": 2.06}, "end": {"HSE06": 1.95, "HISS": 1.91, "r²SCAN": 2.06}}, "paths": {"HSE06": {"distance_along_it_angstrom": [0.0, 0.37, 0.8, 1.23, 1.66, 2.08, 2.34], "uncorrected_energy_eV": [0.0, 0.02, 0.12, 0.53, 1.33, 1.61, 1.6], "lengths_angstrom": {"Si1–Si9": [2.34, 2.33, 2.32, 2.36, 2.63, 2.89, 3.03], "Si9–H209": [3.05, 2.96, 2.76, 2.4, 2.09, 1.8, 1.69]}}, "r²SCAN": {"distance_along_it_angstrom": [0.0, 0.42, 0.83, 1.27, 1.66, 2.09, 2.28], "uncorrected_energy_eV": [0.0, 0.02, 0.14, 0.62, 1.45, 1.72, 1.71], "lengths_angstrom": {"Si1–Si9": [2.34, 2.33, 2.32, 2.38, 2.64, 2.92, 3.02], "Si9–H209": [3.05, 2.96, 2.75, 2.36, 2.08, 1.79, 1.71]}}}, "hydrogen's_vibrations_in_r²SCAN": {"moving_atoms_with_all_others_held": ["H209"], "harmonic_modes_per_cm": {"start": [644, 776, 2316], "top": [357, 725, 1742], "end": [648, 750, 1651]}, "note": "The top's unstable mode needs atoms that are held here, so it isn't among these, and the top's zero-point term keeps a mode too many.", "zero_point_energy_to_add_eV": {"barrier": {"H": -0.057, "D": -0.04}, "reverse_barrier": {"H": -0.014, "D": -0.01}, "reaction_energy": {"H": -0.043, "D": -0.03}}}, "electrons_in_HSE06": {"gap of Si₀.₇₅Ge₀.₂₅, eV": 0.91, "start": {"iao_charges": {"H209": -0.11, "Si1": 0.71, "Si9": -0.15}, "hirshfeld_spins": {"Ge25": 0.02, "Si22": 0.02, "Ge31": 0.02, "Ge33": 0.02}}, "top": {"iao_charges": {"H209": -0.07, "Si1": 0.78, "Si9": 0.04}, "hirshfeld_spins": {"Si1": 0.42, "Si9": 0.13, "O154": 0.06}, "localised orbitals over the valence edge of Si₀.₇₅Ge₀.₂₅": [{"eV": 0.32, "spin": "down", "filling": 0.0, "largest_shares": {"Si1": 0.22, "Si9": 0.17, "H209": 0.1, "Si10": 0.05}}]}, "end": {"iao_charges": {"H209": -0.11, "Si1": 0.8, "Si9": 0.08}, "hirshfeld_spins": {"Si1": 0.46, "Si10": 0.09, "Si9": 0.08}, "localised orbitals over the valence edge of Si₀.₇₅Ge₀.₂₅": [{"eV": 0.34, "spin": "down", "filling": 0.0, "largest_shares": {"Si1": 0.24, "Si9": 0.13, "H209": 0.1, "Si10": 0.09}}]}}, "ends_in_HSE06": {"start": [{"atom": "H209", "bonds_angstrom": {"Si1": 1.462}}, {"atom": "Si1", "bonds_angstrom": {"H209": 1.462, "O154": 1.633, "Si9": 2.336, "Si10": 2.349}, "bond_angles_degrees": [104.3, 106.1, 106.8, 107.5, 115.7, 116.8]}, {"atom": "Si9", "bonds_angstrom": {"Si22": 2.302, "Si6": 2.327, "Si1": 2.336, "Si17": 2.353}, "bond_angles_degrees": [104.3, 105.4, 109.8, 109.8, 111.1, 115.8]}], "end": [{"atom": "H209", "bonds_angstrom": {"Si1": 1.595, "Si9": 1.686}, "bond_angles_degrees": [134.5]}, {"atom": "Si1", "bonds_angstrom": {"H209": 1.595, "O154": 1.602, "Si10": 2.334}, "bond_angles_degrees": [104.7, 114.5, 115.4]}, {"atom": "Si9", "bonds_angstrom": {"H209": 1.686, "Si22": 2.313, "Si17": 2.331, "Si6": 2.331}, "bond_angles_degrees": [85.9, 99.3, 106.5, 117.2, 120.6, 122.8]}]}, "near_atoms_in_HSE06_angstrom": {"start": {"H209": [0.84, -0.31, -1.06], "Si1": [0.28, -1.25, -0.09], "Si9": [-0.94, 0.09, 1.38], "O154": [-0.58, -2.34, -0.94], "O156": [-1.5, 1.78, -1.17], "Si6": [-2.44, 1.26, 0.05], "O187": [2.87, 0.45, -1.2], "Si17": [0.51, 1.56, 2.52], "Si10": [1.82, -2.48, 1.18], "O184": [-3.56, 0.2, -0.52], "Si12": [1.83, 2.91, 1.06], "O178": [1.58, -0.05, -3.46], "Si2": [3.41, 1.61, -0.17], "Si22": [-2.27, -1.23, 2.71], "Si129": [-1.41, -2.8, -2.25], "O207": [0.08, 2.09, -3.22], "O189": [-2.08, -1.5, -2.94], "Si133": [3.03, 0.15, -2.79], "Si142": [0.49, 0.88, -4.2], "Si26": [1.88, 0.24, 3.92], "Si19": [0.47, -3.85, 2.54], "O202": [3.83, -1.23, -3.04], "Ge27": [-0.85, 2.89, 3.96], "Si4": [2.94, -4.09, -0.16], "O161": [3.58, -3.37, -1.48], "Si30": [-3.58, 0.24, 3.99]}, "top, those over 0.1 Å from the start": {"H209": [0.0, 0.0, 0.0], "Si1": [0.63, -1.39, -0.28], "Si9": [-0.97, 0.24, 1.5], "O154": [-0.43, -2.26, -1.1], "O187": [2.68, 0.48, -1.15], "Si17": [0.56, 1.61, 2.59], "Si10": [1.87, -2.55, 1.3], "O178": [1.45, -0.06, -3.4], "O207": [0.01, 2.13, -3.28], "Si133": [2.91, 0.15, -2.73], "O202": [3.72, -1.22, -2.96]}, "end, those over 0.1 Å from the start": {"H209": [-0.1, -0.12, 0.14], "Si1": [0.68, -1.43, -0.35], "Si9": [-0.99, 0.27, 1.51], "O154": [-0.43, -2.31, -1.1], "O187": [2.67, 0.5, -1.15], "Si17": [0.57, 1.62, 2.6], "Si10": [1.88, -2.57, 1.3], "O178": [1.46, -0.06, -3.41], "Si133": [2.91, 0.15, -2.73], "O202": [3.72, -1.22, -2.95]}}, "other_routes_in_r²SCAN": ["Its top lies 0.01 eV over the given one's."], "run_times": ["r²SCAN relaxation in our DFT code (208 atoms): 37 s on 16 vCPUs (AMD EPYC).", "r²SCAN single point with a search for lower states in our DFT code, 4 runs (208 atoms): 97 to 336 s each on 16 vCPUs (AMD EPYC).", "sketches of the reaction's routes from a model of springs: 3 s on 2 vCPUs (AMD EPYC).", "searches for saddles and their ends with a learned potential, and not DFT (208 atoms): 15 s on one shared H100.", "r²SCAN single point in our DFT code, 2 runs (208 atoms): 101 to 114 s each on 16 vCPUs (AMD EPYC 9755, Intel Xeon).", "r²SCAN relaxation of a reaction's end in our DFT code, 4 runs (208 atoms): 184 to 308 s each on 16 vCPUs (AMD EPYC, Intel Xeon).", "r²SCAN elastic band in our DFT code, 2 runs (208 atoms): 1,250 to 1,285 s each on 16 vCPUs (AMD EPYC).", "HSE06 relaxation in our DFT code (208 atoms): 221 s on 16 vCPUs (AMD EPYC).", "HSE06 single point with a search for lower states in our DFT code (208 atoms): 34 s on one H100.", "HSE06 relaxation of a reaction's end in our DFT code, 2 runs (208 atoms): 508 to 1,205 s each on 16 vCPUs (AMD EPYC, Intel Xeon Platinum 8488C).", "HSE06 elastic band in our DFT code (208 atoms): 3,567 s on 32 vCPUs (AMD EPYC).", "HSE06 single point with a search for lower states in our DFT code, 3 runs (208 atoms): 469 to 1,162 s each on 32 vCPUs (AMD EPYC).", "HISS single point with a search for lower states in our DFT code, 3 runs (208 atoms): 420 to 2,726 s each on 32 vCPUs (AMD EPYC, Intel Xeon).", "HISS single point with a search for lower states in our DFT code (208 atoms): 58 s on one H200.", "r²SCAN displacements of hydrogen in our DFT code, 3 runs (208 atoms): 261 to 314 s each on 16 vCPUs (AMD EPYC, Intel Xeon)."]}